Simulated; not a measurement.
{"formula": "KFeScS3", "space_group": "P2_1/m", "property": "effective masses", "method": {"name": "r²SCAN without spin–orbit coupling or phonons, as the bare bands' conductivity masses, averaged over each edge's carriers at 300 K", "program": "The DFT code and BoltzTraP2 26.3.1"}, "notes": ["A carrier's mass is the harmonic mean over directions.", "The distance to the next band is the least at one k-point, among the states within 0.1 eV of the edge.", "The masses are averaged over magnetic domains.", "The moments are held in their order, which a real crystal may have lost at 300 K. Another order, even of nearly the same energy, can halve or double a heavy mass.", "Values are capped at 50 mₑ. A heavier mass is only rough, and the interpolation's noise can make it far too light.", "The magnetic cell is 4 times as large as the crystal's primitive cell. That folds the bands, so the next band can be the same one, brought from another wavevector.", "The remaining notes are on the crystal's structure and ground state.", "r²SCAN's large moments can open a gap in a chalcogenide or pnictide of Fe, Co or Ni that is really a metal, as FeSe is, though a real gap may also be over twice as wide.", "r²SCAN can choose the wrong magnetic order, or give one to a crystal that really has none.", "r²SCAN puts the magnetic metals Cr, Fe and Co too low in energy beside many of their compounds, so this crystal's energy above the hull may be too high."], "caution": "Some of these results are doubtful; see the notes after them.", "values": {"electron_mass_mₑ": 19, "electron_masses_by_direction_mₑ": {"along [101]": 8.2, "along b": 29, "at 4° from [10−1]": "over 50"}, "electron_density_of_states_mass_mₑ": 9.3, "effective_density_of_conduction_states_at_300_K_per_cm3": 7.1e+20, "distance_to_the_next_conduction_band_of_its_spin_eV": 0.07, "hole_mass_mₑ": 4.0, "hole_masses_by_direction_mₑ": {"at 3° from [101]": 1.7, "along b": 7.3, "at 7° from [10−1]": 41}, "hole_density_of_states_mass_mₑ": 4.6, "effective_density_of_valence_states_at_300_K_per_cm3": 2.5e+20, "distance_to_the_next_valence_band_of_its_spin_eV": 0.4}, "structure": {"cell": {"a": 8.576, "b": 3.778, "c": 9.13, "beta": 109.43}, "sites": [["K", "2e", 0.2074, 0.25, 0.2315], ["Fe", "2e", 0.0755, 0.25, 0.5951], ["Sc", "2e", 0.6632, 0.25, 0.1397], ["S", "2e", 0.1239, 0.25, 0.8557], ["S", "2e", 0.5353, 0.25, 0.847], ["S", "2e", 0.7923, 0.25, 0.4592]], "relaxed_in": "r²SCAN", "starting_structure": "a calculated one from the Open Quantum Materials Database"}, "ground_state": {"method": "r²SCAN", "program": "dft", "energy_above_hull_meV_per_atom": 11, "magnetic_order": "antiferromagnetic"}, "notes_on_the_results": {"notes": ["Electrons: 8.24 mₑ along [101], 29.1 along b and 490 at 4° from [10−1], with a harmonic mean of 19.0. Their density-of-states mass, with all bands and valleys, is 9.29 mₑ. At the edge's own wavevector, the next band of its spin lies 0.14 eV higher. Among the states within 0.1 eV of the edge, that vertical distance falls to about 0.07 eV.", "HSE06 puts a band edge in another valley, so the masses may differ from these.", "The gap of these bands, 0.17 eV, is well under HSE06's, 1.72, but HSE06 can overstate the gaps of such compounds, so either may be the nearer.", "The real crystal may be a metal, without these band edges.", "The remaining notes are on the crystal's structure and ground state.", "In its magnetic order, a distortion strains the crystal by up to 0.6% and shifts atoms by up to 0.08 Å, which is averaged out in the structure that is given."], "on_the_method": {"known_error": "We have no test on magnets or on bands as narrow as its electrons' and holes', whose masses depend strongly on the functional, and whose real carriers often hop as small polarons."}}, "run_times": {"this_property": ["r²SCAN single point with band energies, 7 runs (48 atoms, 48 k-points, spin-polarised): from 2.5 min (bands at 31 k-points) to 9.4 min (bands at 175 k-points) on 16 vCPUs, summing to 42 min.", "BoltzTraP2, band interpolation and Boltzmann transport (48 atoms, 16 bands, 391 irreducible k-points): 7 s on 4 vCPUs (AMD EPYC).", "Together these used 11 vCPU-hours."]}}